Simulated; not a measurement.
{"formula": "SnP2S6", "space_group": "R3", "property": "relaxed structure and ground state", "method": {"name": "revPBE", "program": "dft", "in_general": "The crystal is relaxed with density functional theory in a plane-wave PAW code, using revPBE, a GGA functional, with spin. DFT starts from a learned potential's guess (PET-MAD or PET-OMat) where that lies near the starting structure, and from the starting structure too where the guess goes far. A few collinear magnetic orders are tried wherever a moment survives, and the relaxation keeps the starting symmetry unless such an order lowers it. All this is at 0 K, for perfectly ordered crystals, without zero-point energy, spin–orbit coupling, a Hubbard U or long-range dispersion forces."}, "caution": "Some of these results are doubtful; see the notes after them.", "structure": {"cell": {"a": 6.237, "c": 27.221}, "sites": [["Sn", "3a", 0, 0, 0], ["P", "3a", 0, 0, 0.2919], ["P", "3a", 0, 0, 0.3747], ["S", "9b", 0.0319, 0.3386, 0.0626], ["S", "9b", 0.032, 0.6934, 0.9374]], "relaxed_in": "revPBE", "starting_structure": "a calculated one from the Materials Project", "before_relaxation": {"space_group": "R3", "cell": {"a": 6.059, "c": 20.255}, "sites": [["Sn", "3a", 0, 0, 0], ["P", "3a", 0, 0, 0.2782], ["P", "3a", 0, 0, 0.3877], ["S", "9b", 0.0183, 0.3397, 0.0816], ["S", "9b", 0.0191, 0.6808, 0.9179]]}}, "values": {"volume_Å3_per_atom": 33.97, "density_g_per_cm3": 2.03, "formation_energy_eV_per_atom": -0.245, "band_gap_eV": 1.31, "least_direct_gap_eV": 1.47, "magnetic_order": "none"}, "notes_on_the_results": {"notes": ["Relaxed SnP₂S₆: space group R3, 9 atoms in the primitive cell, 33.97 Å³ per atom, 2.03 g/cm³", "Neighbours: Sn has 6 S at 2.64 Å [SnS₆ octahedron, angles 83 to 102°]. P1 has 3 S at 2.05 Å and 1 P at 2.25 Å. P2 has 3 S at 2.05 Å and 1 P at 2.25 Å. S1 has 1 P at 2.05 Å and 1 Sn at 2.64 Å (P–S–Sn 106°). S2 has 1 P at 2.05 Å and 1 Sn at 2.64 Å (P–S–Sn 106°).", "The strongest bonds, judged by their lengths, form layers, and the shortest contact between those is S–S at 6.00 Å.", "DFT ends in this structure from a learned potential's guess, which lay near the starting structure.", "Formation energy: −0.245 eV per atom, from grey Sn (space group Fd-3m), black P (space group Cmce; measured enthalpies usually start from red P or else from white P, which lies higher) and orthorhombic S₈ (space group Fddd).", "Magnetism: no moments survive from a start with parallel spins.", "Band gap (revPBE): 1.31 eV, indirect, from a point near k = (0.33, 0.33, 0.36) to Γ. The least direct gap is 1.47 eV, at a point near k = (0.65, −0.33, 0.14). Here k is in the reciprocal axes of the conventional cell."], "on_the_method": {"caveats": ["Its layers, chains or molecules are all but unbound in this functional, so its volume probably depends on where the relaxation stopped."]}}, "run_times": {"this_calculation": ["revPBE single point (9 atoms, 50 k-points, spin-polarised): 5 s on 4 vCPUs (AMD EPYC).", "revPBE relaxation, 2 runs (9 atoms): 4 s (32 k-points, 2 steps) and 19 s (50 k-points, 18 steps) on 4 vCPUs (AMD EPYC).", "revPBE relaxation (9 atoms, 196 k-points, 2 steps): 7 s on 16 vCPUs (AMD EPYC).", "revPBE single point with band energies, 3 runs (9 atoms, 32 k-points): from 6 s (bands at 33 k-points) to 7 s (bands at 51 k-points) on 4 vCPUs (AMD EPYC), summing to 19 s.", "Together these used 5.0 vCPU-minutes."]}}